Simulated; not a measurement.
{"formula": "Y5Rh2Bi", "space_group": "I4/mcm", "property": "orbital make-up of the electronic states", "method": {"name": "r²SCAN, with Löwdin's projections of the states", "program": "our DFT code", "known_error": "In our tests on 61 crystals, our DFT code and VASP agreed within 0.05 eV on a centre and 1 point on a share nine times in ten, but another choice of orbitals often changes a share by 10 to 60% of itself, and typically moves a centre by 0.1 eV, or by 0.3 for an early metal's d and 0.7 for a metal's p."}, "notes": ["Our DFT code projects the states on free atoms' orbitals, made orthogonal by Löwdin's method, and our own script averages over energy, so counts and shares are approximate.", "A shell's centre is the mean energy of the middle 80% of its filled states, over all its element's atoms, and its marks are the means around their 10% and 90% points. Its count includes its share of the bonds, so a formally empty shell has one too.", "Energies are from the Fermi level, and states are counted down to −12 eV, or −17 for Y 4d, Bi 6s and Bi 6p. A shell may have gaps between its marks, so its centre is a mean and needn't be a level. Weight in a distant band can pull a mark far out, and the centre too.", "Densities of states are of both spins, and are converged to about 5%, except beside narrow peaks and in dips. Those at the Fermi level are averaged over about 0.1 eV, so beside a steep edge they take in its tail.", "The rest of the states lies in shells that aren't named, such as most elements' outer s, or in no orbital, as between the atoms. Most metals' empty p shells aren't projected on, so their neighbours' counts and shares take in part of that weight.", "The d shell of Y is wide enough to take in part of the neighbours' states, so its weight in the filled states and at the Fermi level can be too high.", "These states are calculated without spin–orbit coupling, which would split Bi 6p."], "caution": "The crystal's structure or ground state is in some doubt; see the notes after the results.", "values": {"filled_shells": {"Y 4d": {"electrons_per_atom": 2.0, "centre_eV": -1.96, "lower_mark_eV": -3.7, "upper_mark_eV": -0.2}, "Rh 4d": {"electrons_per_atom": 8.4, "centre_eV": -2.52, "lower_mark_eV": -3.3, "upper_mark_eV": -1.7}, "Bi 6s": {"electrons_per_atom": 1.6, "centre_eV": -11.41, "lower_mark_eV": -11.5, "upper_mark_eV": -10.1}, "Bi 6p": {"electrons_per_atom": 3.9, "centre_eV": -3.03, "lower_mark_eV": -4.2, "upper_mark_eV": -1.4}}, "states_at_the_fermi_level_per_eV_per_atom": 0.8, "mean_states_per_eV_per_atom_in_ranges_from_the_fermi_level": {"−1.5 to 0 eV": 0.53, "−0.3 to 0 eV": 0.85, "0 to 0.3 eV": 0.85, "0 to 1.5 eV": 1.0}, "shares_at_the_fermi_level_percent": {"Y 4d": 70, "Rh 4d": 10, "Bi 6p": 3, "the rest": 17}, "states_at_the_fermi_level_per_eV_per_atom_of_its_element": {"Y 4d": 0.89, "Rh 4d": 0.31, "Bi 6s": 0.012, "Bi 6p": 0.2}}, "structure": {"cell": {"a": 7.767, "c": 13.739}, "sites": [["Y", "4c", 0, 0, 0], ["Y", "16l", 0.156, 0.656, 0.1335], ["Rh", "8h", 0.3593, 0.8593, 0], ["Bi", "4a", 0, 0, 0.25]], "relaxed_in": "r²SCAN", "starting_structure": "a calculated one from the Alexandria database"}, "ground_state": {"method": "r²SCAN", "program": "our DFT code", "energy_above_hull_meV_per_atom": 25, "magnetic_order": "ferromagnetic", "kind_of_order_is_decided_in_this_method": false}, "notes_on_the_results": {"notes": ["Within 1.5 eV of the Fermi level the density of states, per eV and atom and averaged over about 0.1 eV, is highest (1.45) at +0.90 eV. Within 1.5 eV of the Fermi level it is lowest (0.12) at −1.25 eV.", "The remaining notes are on the crystal's structure and ground state.", "The magnetic order is undecided, since the lowest states are too close to rank with confidence. DFT often gives a metal weak moments that the real one lacks, so this one's may not be real."]}, "run_times": {"this_property": ["Our DFT code, r²SCAN single point with density of states (16 atoms, 6×6×6 k-mesh, 10×10×10 k-mesh for the density of states, spin-polarised): 1.8 min on 16 vCPUs (AMD EPYC)."]}}